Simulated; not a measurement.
{"formula": "Co3(AsO4)2", "space_group": "P2_1/c", "property": "band gap", "method": {"name": "HSE06, without phonons or spin–orbit coupling", "program": "dft", "known_error": "In our tests on 44 magnetic insulators of 3d metals, HSE06 missed the measured gap, mostly an edge of absorption, by 0.7 eV on average, and was usually too wide."}, "notes": ["Whether the gap is direct is judged in the zone of the magnetic cell, which is twice as large as the crystal's primitive cell and folds its bands.", "Excitations within a partly filled d shell can absorb light far below this gap.", "The remaining notes are on the crystal's structure and ground state.", "r²SCAN+U can choose the wrong magnetic order, or give one to a crystal that really has none."], "structure": {"cell": {"a": 5.835, "b": 9.711, "c": 10.34, "beta": 93.2}, "sites": [["Co", "4e", 0.1179, 0.1332, 0.4687], ["Co", "4e", 0.352, 0.1396, 0.2166], ["Co", "4e", 0.3541, 0.6224, 0.5578], ["As", "4e", 0.1287, 0.0538, 0.7967], ["As", "4e", 0.3649, 0.6557, 0.8812], ["O", "4e", 0.108, 0.0076, 0.1331], ["O", "4e", 0.1192, 0.0071, 0.6391], ["O", "4e", 0.1356, 0.2279, 0.8096], ["O", "4e", 0.1558, 0.729, 0.9655], ["O", "4e", 0.3652, 0.0175, 0.3816], ["O", "4e", 0.3734, 0.5131, 0.3767], ["O", "4e", 0.3824, 0.7219, 0.7304], ["O", "4e", 0.4022, 0.2419, 0.5467]], "relaxed_in": "r²SCAN+U (U = 2.3 eV on Co)", "starting_structure": "a calculated one from the Materials Project"}, "values": {"band_gap_eV": 3.59, "gap_type": "indirect, but nearly direct", "least_direct_gap_eV": 3.6, "sizes_of_the_largest_moments_within_atomic_spheres_μB": {"Co": 2.63}}, "ground_state": {"method": "r²SCAN+U", "program": "dft", "energy_above_hull_meV_per_atom": 0, "band_gap_eV": 2.7, "magnetic_order": "antiferromagnetic"}, "run_times": {"this_property": ["HSE06 single point with band energies (104 atoms, 6 k-points, bands at 1 k-point, spin-polarised): 3.0 min on 32 vCPUs (AMD EPYC)."]}}